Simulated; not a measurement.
{"formula": "CuAu8Si2", "space_group": "Immm", "property": "relaxed structure and formation energy", "method": {"name": "r²SCAN", "program": "dft", "known_error": "On alloys and other crystals with few anions or none in our tests, it missed measured formation enthalpies by 0.05 eV per atom and volumes by 1.5% on average. Its competing phases and elements may have used any of our builds. Put on one zero, their energies agreed within 0.13 meV per atom in nine of ten, but about one magnetic run in fifty ended in another state."}, "notes": ["The values with spin–orbit coupling rest on a further run, with no atom moved. All the others leave it out.", "The hull is built from a list of measured and predicted phases of these elements, in the same method. Most of those were relaxed by a learned potential and then loosely by DFT, which in a few left the potential's cell as it was.", "In our tests the cohesive energies of 22 transition metals missed by 0.4 eV per atom on average, and a compound carries its elements' errors in proportion.", "The states at the Fermi level are averaged over about 0.1 eV.", "A label such as Au1 counts that element's sites, in the structure's order.", "The formation energy is relative to fcc Cu, fcc Au and diamond Si.", "Our list of phases has no other structure of this formula, so none was compared."], "structure": {"cell": {"a": 4.525, "b": 7.891, "c": 10.762}, "sites": [["Cu", "2a", 0, 0, 0], ["Au", "4h", 0, 0.2899, 0.5], ["Au", "4i", 0, 0, 0.2672], ["Au", "8l", 0, 0.3199, 0.1328], ["Si", "4j", 0.5, 0, 0.1711]], "relaxed_in": "r²SCAN", "before_relaxation": {"source": "a calculated one from the Alexandria database", "space_group": "C2/m", "cell": {"a": 8.452, "b": 10.303, "c": 4.948, "beta": 115.85}, "sites": [["Cu", "2a", 0, 0, 0], ["Au", "4g", 0, 0.2765, 0], ["Au", "4i", 0.2525, 0, 0.8309], ["Au", "8j", 0.1872, 0.3614, 0.6266], ["Si", "4h", 0, 0.1505, 0.5]]}}, "values": {"formation_energy_eV_per_atom": 0.083, "energy_above_hull_meV_per_atom": 109, "cohesive_energy_eV_per_atom": 3.61, "band_gap_eV": 0.0, "states_at_fermi_level_per_eV_per_atom": 0.3, "unenhanced_sommerfeld_coefficient_mJ_per_K2_per_mol_of_atoms": 0.7, "density_g_per_cm3": 14.65, "volume_Å3_per_atom": 17.47, "magnetic_order": "none", "formation_energy_with_spin_orbit_eV_per_atom": 0.073, "band_gap_with_spin_orbit_eV": 0.0, "states_at_fermi_level_with_spin_orbit_per_eV_per_atom": 0.29, "dimensions_of_bonding": 3, "is_polar": false, "nearest_neighbours_Å": {"Au–Si": 2.48, "Cu–Au": 2.8}, "neighbours": {"Cu": "10 Au (4 at 2.80, 2 at 2.88 and 4 at 2.90 Å) and 4 Si at 2.92 Å", "Au1": "2 Si at 2.48 Å (96° apart), 2 Cu at 2.80 Å and 4 Au at 2.81 Å", "Au2": "2 Si at 2.49 Å (131° apart), 1 Cu at 2.88 Å and 6 Au (4 at 2.88 and 2 at 2.91 Å)", "Au3": "1 Si at 2.54 Å, 7 Au at 2.81 to 2.91 Å and 1 Cu at 2.90 Å", "Si": "6 Au (2 at 2.48, 2 at 2.49 and 2 at 2.54 Å) and 2 Cu at 2.92 Å"}, "shortest_distances_of_other_pairs_Å": {"Si–Si": 3.68}, "lowest_mixture_of_other_formulas": [{"formula": "Au4Si", "space_group": "I-42m", "share_of_atoms": 0.833, "formation_energy_eV_per_atom": -0.019, "structure_is_from": "OQMD"}, {"formula": "CuAu2", "space_group": "I4/mmm", "share_of_atoms": 0.091, "formation_energy_eV_per_atom": -0.046, "structure_is_from": "Alexandria"}, {"formula": "Cu4Si", "space_group": "P2_13", "share_of_atoms": 0.076, "formation_energy_eV_per_atom": -0.081, "structure_is_from": "our own calculations"}], "energy_above_that_mixture_meV_per_atom": 109}, "notes_on_the_results": {"notes": ["DFT reaches this structure both by itself and after a learned potential has taken the relaxation's first steps. No distortion of lower symmetry was looked for, except any that an order of spins or orbitals brings, so the crystal may be unstable against one.", "The crystal's relaxation began in space group C2/m with 11 atoms in the primitive cell, and ended within 0.03 Å of the higher symmetry of space group Immm.", "No lower state came from starting with parallel or opposed spins."]}, "run_times": {"relaxation_and_ground_state": ["The learned potential PET-MAD, first guess at the structure, which DFT may not use (11 atoms): 14 s on 4 vCPUs (AMD EPYC).", "r²SCAN single point, 5 runs (11 atoms): from 12 s (200 k-points, light settings) to 23 s (192 k-points, light settings) on 4 vCPUs (Intel Xeon), summing to 86 s.", "r²SCAN single point, 8 runs (spin-polarised, light settings): from 12 s (11 atoms, 200 k-points) to 42 s (22 atoms, 96 k-points) on 16 vCPUs (Intel Xeon), summing to 3.1 min.", "r²SCAN relaxation, 7 runs (11 atoms): from 3 s (72 k-points, 3 steps) to 39 s (192 k-points, 8 steps) on 16 vCPUs, summing to 2.6 min.", "r²SCAN single point with band energies (11 atoms, 288 k-points, bands at 320 k-points): 25 s on 16 vCPUs (Intel Xeon).", "r²SCAN single point with density of states (11 atoms, 112 k-points, 896-point k-mesh for the density of states): 12 s on 16 vCPUs (Intel Xeon).", "r²SCAN+SOC single point with density of states (11 atoms, 112 k-points, 896-point k-mesh for the density of states): 87 s on 16 vCPUs (Intel Xeon).", "Together these used 2.2 vCPU-hours."]}}